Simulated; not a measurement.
{"formula": "CrAu3", "space_group": "I4/mmm", "property": "orbital make-up of the electronic states", "method": {"name": "r²SCAN, with Löwdin's projections of the states", "program": "our DFT code", "known_error": "In our tests on 61 crystals, our DFT code and VASP agreed within 0.05 eV on a centre and 1 point on a share nine times in ten, but another choice of orbitals often changes a share by 10 to 60% of itself, and typically moves a centre by 0.1 eV, or by 0.3 for an early metal's d and 0.7 for a metal's p."}, "notes": ["Our DFT code projects the states on free atoms' orbitals, made orthogonal by Löwdin's method, and our own script averages over energy, so counts and shares are approximate.", "A shell's centre is the mean energy of the middle 80% of its filled states, over all its element's atoms, and its marks are the means around their 10% and 90% points. Its count includes its share of the bonds, so a formally empty shell has one too.", "Energies are from the Fermi level, and states are counted down to −12 eV, or −17 for Cr 3d. A shell may have gaps between its marks, so its centre is a mean and needn't be a level. Weight in a distant band can pull a mark far out, and the centre too.", "Densities of states are of both spins, and are converged to about 5%, except beside narrow peaks and in dips. Those at the Fermi level are averaged over about 0.1 eV, so beside a steep edge they take in its tail.", "These states are calculated without spin–orbit coupling, which would split Au 5d.", "The remaining notes are on the crystal's structure and ground state.", "r²SCAN puts the magnetic metals Cr, Fe and Co too low in energy beside many of their compounds, so one that has been made can seem unstable, most of all where that element is among its competing phases.", "r²SCAN can give a metal moments that are too large, or that the real one lacks, and can choose the wrong order."], "caution": "Some of these results are doubtful; see the notes after them.", "structure": {"cell": {"a": 4.119, "c": 16.017}, "sites": [["Cr", "4e", 0, 0, 0.1268], ["Au", "4c", 0, 0.5, 0], ["Au", "4d", 0, 0.5, 0.25], ["Au", "4e", 0, 0, 0.3759]], "relaxed_in": "r²SCAN", "starting_structure": "a calculated one from the Alexandria database"}, "values": {"filled_shells": {"Cr 3d": {"electrons_per_atom": 5.0, "centre_eV": -1.6, "lower_mark_eV": -4.9, "upper_mark_eV": -0.7}, "Au 5d": {"electrons_per_atom": 9.7, "centre_eV": -4.71, "lower_mark_eV": -6.5, "upper_mark_eV": -2.7}}, "states_at_the_fermi_level_per_eV_per_atom": 0.19, "mean_states_per_eV_per_atom_in_ranges_from_the_fermi_level": {"−1.5 to 0 eV": 0.84, "−0.3 to 0 eV": 0.21, "0 to 0.3 eV": 0.21, "0 to 1.5 eV": 0.35}, "shares_at_the_fermi_level_percent": {"Cr 3d": 26, "Au 5d": 17, "the rest": 57}, "states_at_the_fermi_level_per_eV_per_atom_of_its_element": {"Cr 3d": 0.2, "Au 5d": 0.043}}, "ground_state": {"method": "r²SCAN", "program": "our DFT code", "energy_above_hull_meV_per_atom": 5, "magnetic_order": "antiferromagnetic"}, "notes_on_the_results": {"notes": ["Within 1.5 eV of the Fermi level the density of states, per eV and atom and averaged over about 0.1 eV, is highest (2.00) at −1.15 eV. It stays above half of that from −1.33 to −0.83 eV. Within 1.5 eV of the Fermi level it is lowest (0.19) at +0.10 eV.", "The rest of the states lies in shells that aren't named, such as most elements' outer s, or in no orbital, as between the atoms. At the Fermi level it is so large that the named shells are a poor description. Most metals' empty p shells aren't projected on, so their neighbours' counts and shares take in part of that weight."]}, "run_times": {"this_property": ["Our DFT code, r²SCAN single point with density of states (16 atoms, 243 k-points, 1,024-point k-mesh for the density of states, spin-polarised): 46 s on 16 vCPUs (AMD EPYC)."]}}